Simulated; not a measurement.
{"formula": "Y2Ni2Sn", "space_group": "Immm", "property": "surface energy and work function", "of": {"face": "(1 0 1)", "terminations": ["half a plane of Y, with Sn at 0.77 Å beneath it as cut", "half a plane of Y, with 2 Ni at 1.13 Å beneath it as cut"]}, "method": {"name": "r²SCAN on a slab", "program": "dft", "known_error": "In our r²SCAN tests, work functions were 0.2 eV too low on average and up to 0.7 (37 faces of 16 crystals), and five elements' mean surface energies within 21% of measurement; compounds' are untested."}, "notes": ["The slab has no spin, so any moment that Ni would take up at the face is left out.", "The surface stress is rough: in our test on one face of a metal, it went from 0.8 to 1.9 N/m with the mesh and the thickness.", "The cut leaves half of one plane on each side, and a face that ends in a whole plane can have very different values.", "The cut breaks 19.1 Y–Ni (2.95 to 2.97 Å), 11.5 Y–Sn (3.26 Å), 9.6 Y–Y (3.37 to 3.60 Å) and 7.7 Ni–Sn (2.67 Å) bonds per nm², for the two new faces together.", "The slab's two sides differ, so its energy and stress are their means, and any pair of numbers is in the order of the terminations.", "The slab is bare and stoichiometric. A learned potential (PET-OMat) chose its cut and starting positions, from which r²SCAN relaxed it, with its middle held. A reconstruction may have been missed, and no other thickness was tried.", "The values leave out spin–orbit coupling."], "structure": {"cell": {"a": 4.267, "b": 5.592, "c": 8.314}, "sites": [["Y", "4i", 0, 0, 0.2972], ["Ni", "4g", 0, 0.2881, 0], ["Sn", "2b", 0, 0.5, 0.5]], "relaxed_in": "r²SCAN", "starting_structure": "a calculated one from the Materials Project", "slab": {"atoms": 40, "thickness_A": 15.2, "surface_cell": {"a": 5.59, "b": 9.34, "gamma": 90.0}}}, "values": {"mean_surface_energy_J_per_m2": 1.43, "work_function_eV": [3.66, 3.03], "mean_tensile_surface_stress_averaged_over_directions_N_per_m": 1.1, "outer_atoms_move_out_from_slab_middle_A": [{"Y": -0.29}, {"Y": -0.28}]}, "ground_state": {"method": "r²SCAN", "program": "dft", "energy_above_hull_meV_per_atom": 19, "magnetic_order": "none"}, "notes_on_the_results": {"notes": ["Another cut of this face gives 1.52 J/m², as the mean of its two sides.", "Another cut of this face gives 1.4 J/m²."]}, "run_times": {"this_property": ["The learned potential PET-OMat, first guess at the structure, which DFT may not use (5 atoms): 9 s on 4 vCPUs (AMD EPYC).", "The learned potential PET-OMat, screening and relaxations of candidate slabs, 4 runs (at most 112 atoms): from 27 s (1 face) to 1.9 min (12 faces) on 16 vCPUs, summing to 3.5 min.", "r²SCAN relaxation in a fixed cell, 6 runs (cell with vacuum): from 26 s (15 atoms, 81 k-points, 5 steps) to 1.9 min (40 atoms, 28 k-points, 5 steps) on 16 vCPUs (AMD EPYC), summing to 6.0 min.", "r²SCAN single point, 8 runs: from 20 s (15 atoms, 169 k-points, cell with vacuum) to 2.4 min (40 atoms, 60 k-points, cell with vacuum) on 16 vCPUs (AMD EPYC), summing to 7.5 min.", "r²SCAN single point, 3 runs (5 atoms): from 44 s (1,800 k-points) to 93 s (2,366 k-points) on 4 vCPUs (AMD EPYC), summing to 3.7 min.", "Together these used 4.8 vCPU-hours.", "These runs were for 6 cuts of its faces together."]}}